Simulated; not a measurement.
{"formula": "PrErCu2O2S2", "space_group": "P4mm", "property": "refractive index and optical absorption", "method": {"name": "r²SCAN by independent particles, moved to HSE06's gap, without excitons, local fields, phonons or spin–orbit coupling", "program": "our DFT code", "known_error": "We have no test with 4f electrons held in the core, and in our tests on 54 other crystals with direct gaps over 1.2 eV, it missed the refractive index measured below the gap by 3% on average."}, "notes": ["The 4f electrons of Pr and Er are held in the core, so every transition from or to them is missing, and the real crystal can absorb light below these onsets.", "The onsets share the error of HSE06's gap. In our tests on 80 compounds of Cu or Ag, HSE06 missed the measured gap by 0.35 eV on average, and was usually too narrow.", "The remaining notes are on the crystal's structure and ground state.", "Pr and Er are calculated as trivalent, with their 4f electrons held in the core, so those moments and levels are left out. Their PAW files are pslibrary's, regenerated with an added f projector that was set by agreement with VASP.", "Pr's filled 4f level can really lie above the anions' bands, and narrow the gap greatly.", "r²SCAN puts Cu's and Ag's filled d levels too high, so such a compound's gap is typically 0.6 to 1.1 eV too narrow, and can close."], "values": {"refractive_index_at_long_wavelengths": 2.5, "electronic_permittivity": 6.23, "refractive_index_at_589_nm": 2.64, "refractive_index_at_589_nm_by_polarisation": {"across c": 2.69, "along c": 2.54}, "birefringence_at_long_wavelengths": 0.109, "birefringence_at_589_nm": 0.149, "abbe_number": null, "onset_of_direct_absorption_at_1_per_μm_eV": 2.67, "onset_above_band_gap_eV": 0.06, "onset_of_direct_absorption_at_10_per_μm_eV": 3.69, "direct_absorption_at_589_nm_per_μm": 0, "efficiency_of_an_ideal_solar_cell_0.5_μm_thick_by_direct_absorption_percent": 8.8}, "structure": {"cell": {"a": 3.865, "c": 8.4}, "sites": [["Pr", "1a", 0, 0, 0], ["Er", "1b", 0.5, 0.5, 0.2822], ["Cu", "2c", 0.5, 0, 0.638], ["O", "2c", 0.5, 0, 0.1579], ["S", "1a", 0, 0, 0.4761], ["S", "1b", 0.5, 0.5, 0.8138]], "relaxed_in": "r²SCAN", "starting_structure": "a calculated one from the Open Quantum Materials Database"}, "ground_state": {"method": "r²SCAN", "program": "our DFT code", "energy_above_hull_meV_per_atom": 33, "magnetic_order_without_4f_moments": "none"}, "notes_on_the_results": {"notes": ["Every transition is moved up by 0.75 eV, which makes the least direct gap 2.61 eV, as in HSE06. That is also its band gap.", "The transition across r²SCAN's least direct gap, at Γ, is allowed: its Kane energy 2|p|²/m is 1.56 eV, as a mean over polarisations (2.3 across c and 0.00 along c). That is summed over the 2 transitions within about 0.03 eV of the lowest.", "Some polarisation reaches 1 per μm at 2.64 eV, and at 3.11 eV all of them do, a spread of 0.47 eV. By axis, it is first reached at 2.64 eV across c and 3.11 eV along c.", "Up to 10 eV, the mean ε₂, smoothed by 0.1 eV, has peaks of 6.9 at 4.7 eV, 6.3 at 6.5 eV, 9.5 at 7.3 eV and 8.3 at 8.0 eV.", "The mean index rises by 0.1461 from 656 to 486 nm, for an Abbe number of 11.2, which doesn't count, since the crystal absorbs at or near those wavelengths.", "Sunlight (AM1.5G) offers 4.9 mA/cm² above the band gap of 2.61 eV, of which a film 500 nm thick on a mirror, with no reflection at its front, absorbs 4.2. With only the radiative loss of a perfect absorber with that gap, a film's efficiency would be 8.8%."]}, "run_times": {"this_property": ["Our DFT code, HSE06 single point with band energies (8 atoms, 72 k-points, bands at 2 k-points): 2.2 min on 16 vCPUs (Intel Xeon).", "Our DFT code, r²SCAN single point with independent-particle optics (8 atoms, 128 k-points, 79 bands, k·p interpolation between the k-points): 53 s on 4 vCPUs (Intel Xeon).", "Our DFT code, r²SCAN single point with independent-particle optics (8 atoms, 128 k-points, 1 k-point for the optics, 23 empty bands): 18 s on 4 vCPUs (Intel Xeon).", "Together these used 40 vCPU-minutes."]}}